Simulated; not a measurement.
{"material": "amorphous SiO₂/largely crystalline HfO₂ with an oxide layer of 50% Ga and 50% Lu", "family": "dipole layers between amorphous silica and largely crystalline hafnia", "design": {"dopant": "Ga", "codopant": "Lu", "share": 50}, "added_cations_1e14_per_cm2": {"Ga": 3.63, "Lu": 3.63}, "method": "Learned potentials made this structure. NEP89 quenched the two films, and PET-MAD relaxed them, and then, with every mass set to 25 u, melted the middle of the stack at 5000 K, held it at 3200 K for 4.5 ps, cooled it to 1400 K in 9 ps and then to 100 K, and relaxed it. r²SCAN at 500 eV (PAW, Γ point, dipole correction) then relaxed it for up to 12 steps, towards 0.12 eV/Å. Atoms tagged 0 stayed where the potentials put them, and those tagged 2 moved as one body. The undoped stacks' and crystalline oxides' values were calculated beforehand in the DFT code, with the same PAW files. A threshold shift is the vacuum step of a blank, which is the same stack with a layer of HfO₂, less this stack's.", "check_against_measurements": "This method missed its check: for six elements, differences between mean shifts were 0.32 V off, where 0.25 was allowed and predicting no change gives 0.44. That supports a large change's direction, and not its size. The other quantities are unchecked. No measured shift was compared for Ga. No measured shift was compared for Lu.", "limits": "There is no silicon channel, gate metal or fixed charge, and the layer was put at the interface by hand. The potentials have no explicit long-range electrostatics. PET-MAD's energies favour large dipoles more than r²SCAN's do, so it probably exaggerates differences between layers. The slab's free faces can set its gap. The melt's height is fixed by an assumed volume for each oxide, which the added thickness mostly repeats.", "note": "This is one small glass. Its step scatters from glass to glass by 0.6 to 1.2 V, depending on the layer, so only the mean of many is a prediction. A state's shares are as the DFT code divides it among the atoms, and another division would give other shares.", "zero_of_the_shifts": "The blank only adds HfO₂ to HfO₂, which should shift nothing, yet its vacuum step lies 0.26 ± 0.05 V from that of the stack with no layer, for an unknown cause. So the zero of these shifts is unsure by about that much, and those from the blank were mostly more negative than the measured ones.", "threshold_shift_of_all_cells_V": {"mean": 0.022, "standard_error": 0.071, "cells": 127, "mean_from_the_stack_with_no_layer": 0.288}, "r2SCAN": {"vacuum_step_hafnia_less_silica_eV": -0.705, "slab_gap_eV": 3.912, "highest_filled_state_shares": {"Si": 0.0, "O": 0.94, "Hf": 0.06, "Lu": 0.0, "Ga": 0.0}, "lowest_empty_state_shares": {"Si": 0.07, "O": 0.57, "Hf": 0.16, "Lu": 0.02, "Ga": 0.17}, "threshold_shift_V": -0.895, "largest_force_left_eV_per_angstrom": 0.094, "dopants": {"Ga": {"effective_coordination_number": 3.88, "oxygen_bond_angstrom": 1.839, "share_of_its_oxygens_on_Si": 0.56, "share_of_its_oxygens_on_Hf": 0.56}, "Lu": {"effective_coordination_number": 5.18, "oxygen_bond_angstrom": 2.166, "share_of_its_oxygens_on_Si": 0.16, "share_of_its_oxygens_on_Hf": 0.79}}, "Si_O_Si_bridges": 41, "oxygens_on_one_Si": 13, "O_O_bonds": 0}, "structure_from_the_learned_potentials": {"cell_angstrom": [10.5, 10.5, 29.0], "elements": "Si Si Si Si O Si O O O O O O O O Si O Si O O O O Si Si O Si O Si Si O Si O Si O O Si O O Si Si O Si O O O Si O Si O O O O O O O O Si O O O Si O O O O O O Si O O O Si O O O O Hf Hf Hf O O Hf O Hf O Hf O O Hf O O Hf Hf O O Hf Hf O O Hf Hf O O O O Hf O O Hf O Hf O O Hf O O O O O O O Hf O O O O Hf Hf O O O O O Hf Hf O O O O O O O O Hf Hf O O Lu O O O O Lu O Ga Ga O O O O O Ga Lu Lu Ga", "tags": "10110101010010101001100110010000001010010001110011011111001011010101111012222222211112211112212111111122111221212121221211121121221112221212222211111111111111111111", "positions_angstrom": [[2.594, 9.002, 14.696], [0.029, 0.477, 6.352], [2.062, 4.842, 11.33], [1.39, 0.909, 9.981], [0.359, 4.674, 5.713], [9.975, 3.268, 10.862], [9.82, 3.483, 7.735], [4.73, 0.885, 12.216], [0.684, 6.24, 7.922], [6.307, 8.801, 14.553], [0.181, 1.954, 5.7], [3.672, 9.9, 8.004], [10.417, 7.239, 10.358], [10.15, 7.222, 5.724], [4.555, 3.949, 9.627], [7.643, 7.976, 5.802], [10.332, 6.064, 9.29], [6.54, 6.491, 7.6], [8.519, 3.264, 5.432], [5.812, 0.003, 9.622], [7.702, 0.557, 14.572], [5.299, 6.483, 8.612], [2.772, 0.63, 7.403], [0.734, 4.715, 15.619], [7.584, 9.536, 13.918], [7.267, 3.893, 7.654], [9.726, 9.904, 8.873], [0.507, 7.149, 11.921], [4.418, 3.445, 8.103], [9.18, 8.419, 6.228], [9.658, 9.838, 5.553], [4.358, 3.107, 6.533], [4.987, 6.878, 5.521], [2.139, 1.494, 8.631], [5.645, 2.211, 12.006], [1.559, 10.446, 6.56], [10.155, 6.158, 12.813], [0.732, 6.16, 6.292], [6.57, 6.749, 6.012], [5.196, 7.972, 9.197], [3.713, 6.039, 6.184], [9.44, 8.628, 7.847], [3.912, 6.239, 7.788], [3.078, 4.328, 10.209], [4.606, 9.473, 9.334], [9.059, 8.874, 14.289], [8.556, 4.02, 8.609], [9.779, 0.637, 7.797], [2.226, 4.001, 12.699], [5.275, 2.871, 10.572], [2.232, 6.563, 5.791], [0.294, 2.022, 10.358], [5.445, 5.313, 9.705], [7.345, 9.482, 12.345], [8.576, 3.318, 10.041], [10.434, 9.557, 13.704], [7.074, 5.351, 5.361], [8.817, 5.601, 8.932], [5.237, 3.233, 13.209], [9.993, 3.36, 6.124], [0.467, 4.648, 10.418], [2.285, 0.84, 11.334], [3.708, 4.437, 5.836], [0.709, 9.984, 9.588], [3.584, 1.677, 6.444], [10.093, 0.484, 13.059], [7.146, 3.866, 6.03], [1.982, 6.423, 11.601], [3.728, 9.368, 10.71], [8.642, 10.125, 9.972], [3.468, 10.392, 11.934], [5.812, 2.971, 5.799], [0.554, 0.427, 19.814], [0.635, 6.625, 23.586], [7.639, 6.625, 23.579], [4.138, 0.006, 22.108], [5.888, 2.671, 23.209], [7.638, 0.008, 22.11], [5.888, 4.141, 21.816], [9.39, 6.67, 21.623], [9.387, 2.67, 23.215], [4.27, 0.067, 19.981], [5.538, 8.131, 16.158], [7.693, 0.144, 19.943], [7.768, 9.328, 18.399], [5.889, 6.669, 21.623], [9.389, 4.142, 21.825], [3.399, 2.082, 16.574], [4.586, 7.655, 18.422], [4.143, 5.596, 19.997], [8.19, 1.858, 16.282], [7.638, 5.256, 22.106], [7.634, 3.818, 23.636], [0.663, 5.871, 19.867], [0.638, 5.258, 22.111], [5.904, 4.593, 15.733], [9.402, 5.803, 17.779], [5.947, 9.642, 17.582], [2.568, 6.75, 19.37], [2.136, 1.984, 19.545], [9.668, 8.439, 18.688], [9.408, 2.837, 17.552], [2.385, 1.422, 21.626], [2.387, 9.394, 21.825], [9.185, 1.813, 19.406], [0.434, 3.006, 19.67], [2.226, 8.658, 18.807], [0.636, 0.008, 22.112], [5.89, 1.418, 21.626], [5.94, 6.316, 19.404], [2.384, 6.672, 21.628], [4.846, 6.356, 15.584], [4.138, 5.257, 22.107], [7.771, 5.277, 15.138], [4.14, 6.623, 23.582], [9.024, 2.714, 14.758], [9.387, 9.393, 21.82], [4.139, 3.816, 23.634], [6.383, 5.398, 17.544], [5.889, 9.39, 21.819], [5.59, 1.781, 19.564], [1.061, 9.648, 14.954], [7.69, 5.384, 20.026], [0.637, 1.376, 23.586], [3.913, 3.904, 15.48], [9.246, 6.694, 19.583], [2.388, 2.67, 23.212], [2.292, 3.15, 17.773], [7.636, 9.067, 23.636], [0.635, 9.068, 23.637], [7.343, 7.788, 19.579], [3.989, 2.796, 19.886], [3.947, 9.733, 18.222], [2.387, 7.921, 23.213], [4.138, 9.065, 23.636], [0.638, 3.818, 23.639], [7.378, 2.621, 19.339], [7.638, 1.375, 23.585], [9.009, 0.358, 17.624], [4.137, 1.374, 23.581], [2.388, 4.143, 21.823], [9.387, 1.421, 21.629], [5.888, 7.919, 23.209], [9.387, 7.919, 23.209], [3.179, 9.634, 13.317], [3.638, 9.247, 16.009], [2.608, 5.731, 15.65], [2.352, 0.628, 17.796], [4.805, 1.28, 17.715], [9.632, 3.274, 12.412], [0.597, 8.633, 12.526], [0.602, 9.816, 18.028], [2.374, 7.437, 14.573], [8.014, 6.144, 16.74], [8.74, 1.683, 13.228], [7.499, 7.866, 16.787], [2.921, 1.627, 14.714], [7.211, 1.689, 11.951], [2.17, 5.947, 17.661], [6.481, 2.792, 16.274], [3.448, 3.045, 13.74], [9.729, 4.685, 14.197], [0.505, 4.37, 17.819], [7.144, 10.439, 10.857]]}, "structure_after_r2SCAN": {"cell_angstrom": [10.5, 10.5, 29.0], "elements": "Si Si Si Si O Si O O O O O O O O Si O Si O O O O Si Si O Si O Si Si O Si O Si O O Si O O Si Si O Si O O O Si O Si O O O O O O O O Si O O O Si O O O O O O Si O O O Si O O O O Hf Hf Hf O O Hf O Hf O Hf O O Hf O O Hf Hf O O Hf Hf O O Hf Hf O O O O Hf O O Hf O Hf O O Hf O O O O O O O Hf O O O O Hf Hf O O O O O Hf Hf O O O O O O O O Hf Hf O O Lu O O O O Lu O Ga Ga O O O O O Ga Lu Lu Ga", "tags": "10110101010010101001100110010000001010010001110011011111001011010101111012222222211112211112212111111122111221212121221211121121221112221212222211111111111111111111", "positions_angstrom": [[2.082, 8.884, 14.492], [0.029, 0.477, 6.352], [1.926, 4.896, 11.232], [1.347, 0.929, 9.954], [0.359, 4.674, 5.713], [9.91, 3.255, 10.845], [9.82, 3.483, 7.735], [4.564, 0.8, 12.287], [0.684, 6.24, 7.922], [5.823, 8.735, 14.249], [0.181, 1.954, 5.7], [3.672, 9.9, 8.004], [10.355, 7.287, 10.269], [10.15, 7.222, 5.724], [4.45, 3.993, 9.613], [7.643, 7.976, 5.802], [10.31, 6.07, 9.264], [6.54, 6.491, 7.6], [8.519, 3.264, 5.432], [5.731, 0.055, 9.539], [7.249, 0.473, 14.394], [5.299, 6.483, 8.612], [2.772, 0.63, 7.403], [0.138, 4.604, 15.377], [7.16, 9.464, 13.734], [7.267, 3.893, 7.654], [9.726, 9.904, 8.873], [0.294, 7.14, 11.87], [4.418, 3.445, 8.103], [9.18, 8.419, 6.228], [9.658, 9.838, 5.553], [4.358, 3.107, 6.533], [4.987, 6.878, 5.521], [2.139, 1.494, 8.631], [5.396, 2.164, 12.008], [1.559, 10.446, 6.56], [9.854, 6.126, 12.628], [0.732, 6.16, 6.292], [6.57, 6.749, 6.012], [5.198, 7.973, 9.203], [3.713, 6.039, 6.184], [9.44, 8.628, 7.847], [3.912, 6.239, 7.788], [2.98, 4.506, 10.094], [4.573, 9.464, 9.32], [8.639, 8.82, 14.149], [8.556, 4.02, 8.609], [9.779, 0.637, 7.797], [2.018, 3.947, 12.51], [4.965, 2.846, 10.607], [2.232, 6.563, 5.791], [0.26, 2.052, 10.301], [5.433, 5.293, 9.698], [7.056, 9.415, 12.145], [8.517, 3.29, 10.016], [10.0, 9.523, 13.569], [7.074, 5.351, 5.361], [8.817, 5.601, 8.932], [4.939, 3.193, 13.209], [9.993, 3.36, 6.124], [0.377, 4.661, 10.355], [2.21, 0.856, 11.315], [3.708, 4.437, 5.836], [0.698, 9.986, 9.583], [3.584, 1.677, 6.444], [9.705, 0.454, 12.926], [7.146, 3.866, 6.03], [1.799, 6.446, 11.62], [3.663, 9.36, 10.665], [8.618, 10.177, 9.942], [3.312, 10.319, 11.912], [5.812, 2.971, 5.799], [-0.155, 0.259, 19.486], [-0.101, 6.464, 23.265], [6.903, 6.463, 23.258], [3.402, -0.155, 21.787], [5.151, 2.509, 22.888], [6.902, -0.154, 21.789], [5.152, 3.98, 21.495], [8.654, 6.508, 21.302], [8.651, 2.509, 22.894], [3.543, -0.086, 19.669], [5.004, 7.982, 15.801], [6.94, -0.0, 19.638], [7.1, 9.177, 18.122], [5.153, 6.507, 21.302], [8.652, 3.98, 21.504], [2.758, 1.882, 16.321], [3.857, 7.492, 18.207], [3.427, 5.409, 19.689], [7.536, 1.79, 16.073], [6.902, 5.094, 21.784], [6.898, 3.657, 23.315], [-0.046, 5.704, 19.539], [-0.098, 5.096, 21.79], [5.288, 4.468, 15.306], [8.72, 5.626, 17.467], [5.278, 9.405, 17.306], [1.886, 6.61, 19.078], [1.456, 1.798, 19.24], [8.987, 8.284, 18.402], [8.809, 2.702, 17.301], [1.648, 1.26, 21.305], [1.651, 9.233, 21.504], [8.524, 1.663, 19.126], [-0.226, 2.845, 19.422], [1.511, 8.495, 18.456], [-0.1, -0.153, 21.79], [5.154, 1.257, 21.304], [5.219, 6.149, 19.095], [1.648, 6.511, 21.306], [4.246, 6.247, 15.138], [3.402, 5.095, 21.786], [7.138, 5.243, 14.788], [3.403, 6.462, 23.26], [8.378, 2.752, 14.58], [8.651, 9.231, 21.498], [3.402, 3.654, 23.313], [5.669, 5.363, 17.174], [5.152, 9.229, 21.498], [4.921, 1.603, 19.253], [0.614, 9.632, 14.813], [6.967, 5.22, 19.699], [-0.099, 1.214, 23.265], [3.3, 3.754, 15.277], [8.53, 6.528, 19.264], [1.652, 2.508, 22.89], [1.61, 2.959, 17.473], [6.9, 8.905, 23.315], [-0.102, 8.906, 23.316], [6.64, 7.619, 19.253], [3.31, 2.611, 19.555], [3.281, 9.524, 17.929], [1.65, 7.759, 22.892], [3.402, 8.904, 23.314], [-0.098, 3.657, 23.318], [6.707, 2.457, 18.994], [6.902, 1.214, 23.264], [8.322, 0.229, 17.35], [3.401, 1.212, 23.259], [1.652, 3.981, 21.501], [8.651, 1.26, 21.308], [5.152, 7.757, 22.888], [8.651, 7.758, 22.888], [2.833, 9.455, 13.165], [3.122, 9.082, 15.765], [2.012, 5.591, 15.377], [1.699, 0.446, 17.472], [4.194, 1.086, 17.388], [9.5, 3.223, 12.369], [0.235, 8.645, 12.414], [-0.094, 9.665, 17.674], [1.705, 7.35, 14.358], [7.331, 6.006, 16.453], [8.412, 1.672, 13.124], [6.938, 7.762, 16.454], [2.487, 1.424, 14.41], [6.973, 1.71, 11.845], [1.555, 5.77, 17.381], [5.862, 2.756, 16.07], [3.062, 2.882, 13.563], [9.154, 4.707, 13.993], [-0.123, 4.239, 17.589], [7.067, 10.481, 10.735]]}, "run_times": ["melt and quench of 2 cells with the learned potential PET-MAD, 64 runs (164 atoms): 2,019 to 6,539 s each on 4 vCPUs (AMD EPYC, Intel Xeon).", "r²SCAN relaxation, 128 runs (164 atoms): 152 to 1,283 s each on 16 vCPUs (AMD EPYC, Intel Xeon).", "HSE06 single point, 3 runs (164 atoms): 629 to 732 s each on 16 vCPUs (AMD EPYC)."]}